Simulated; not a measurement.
{"formula": "Zn8TeSe7", "space_group": "F-43m", "property": "point defect", "of": {"defect": "Te vacancy"}, "method": {"name": "HSE06 supercell at one k-point, with the atoms relaxed from where r²SCAN left them after a search in PBEsol, and corrected for its size, with r²SCAN's changes of energy in a larger supercell of 128 atoms", "program": "VASP 6.6.1, with our DFT code for the band gap and the permittivities, and pydefect 0.10.1 for the correction", "known_error": "Seven anion vacancies' levels were 0.5 eV from measured ones on average; those tests had no larger supercell and no relaxation in the hybrid."}, "notes": ["Charges from +2 to 0 were calculated, in a supercell of 64 atoms whose images lie 11.4 Å apart. There, at one mean-value k-point, away from Γ, VASP relaxed seven defect structures with PBEsol, and then, with r²SCAN, the best at each charge that the defect held. A relaxation stops, often at its first step in the second functional, once it is predicted to gain under 4 meV more in the first or 8 meV in the second, and that gain is counted. One that runs out of steps may have up to 50 meV left. The size correction (after Kumagai and Oba) uses a static permittivity of 9.7.", "The remaining notes are on the crystal's structure and ground state.", "The gap in r²SCAN is typically 20 to 30% too narrow, by our tests.", "With spin–orbit coupling a gap in r²SCAN is usually too narrow, so it needn't be nearer the real one than the gap without."], "caution": "Some of these results are doubtful; see the notes after them.", "values": {"host_band_gap_eV": 2.07, "stable_charges": [2, 0], "further_charges_may_be_stable": true, "transition_levels": [{"charges": "+2/0", "above_valence_band_eV": 1.13, "below_conduction_band_eV": 0.94}]}, "structure": {"cell": {"a": 11.449}, "sites": [["Zn", "16e", 0.1299, 0.1299, 0.1299], ["Zn", "16e", 0.6247, 0.6247, 0.6247], ["Te", "4a", 0, 0, 0], ["Se", "4b", 0.5, 0.5, 0.5], ["Se", "24g", 0.5005, 0.25, 0.25]], "relaxed_in": "r²SCAN", "starting_structure": "an ordered model of a disordered alloy, made by putting other elements into a structure from the Materials Project or the Crystallography Open Database and relaxing it with the learned potential PET-OMat"}, "ground_state": {"method": "r²SCAN", "program": "our DFT code", "energy_above_hull_meV_per_atom": 13, "magnetic_order": "none"}, "notes_on_the_results": {"notes": ["VASP then relaxed the perfect cell and two of the defect's structures in HSE06, on the same lattice. The perfect cell's atoms moved by up to 0.02 Å, which gained 0.01 eV, and the defect's structures were given the same moves beforehand. The valence-band top is the perfect cell's highest level, moved by r²SCAN's step from its k-point to the true top. The gap of 2.07 eV is HSE06's by our DFT code on r²SCAN's structure, less the 0.05 eV by which relaxing narrowed it at the cell's k-point. These values leave out spin–orbit coupling, which narrows the ground state's gap by 0.16 eV.", "With r²SCAN, VASP also relaxed the states that are stable or nearly so in a larger supercell, of 128 atoms whose images lie 16.2 Å apart, and corrected them likewise. That changed their energies by +0.03 eV at +2 and +0.02 eV at 0. HSE06 wasn't run in that cell, and its energies at those charges are given the same changes.", "As the Fermi level rises through the gap, the defect's charge goes from +2 to 0. (+2/0) lies 1.13 eV above the valence-band top and 0.94 eV below the conduction-band bottom. It takes more than one electron at once (negative U), and there the charge +1 lies 0.86 eV higher by a hydrogen-like estimate. No negative state was found to be stable in the gap.", "Counting from the valence-band top, the study from r²SCAN's energies, in HSE06's gap of 2.12 eV on r²SCAN's structure, has (+2/0) at 1.13 eV.", "At a charge of +2, its 4 nearest Zn (at first 2.59 Å away) move about 0.35 Å outwards. At a charge of 0, its 4 nearest Zn (at first 2.59 Å away) move by up to 0.4 Å outwards and 0.7 Å inwards.", "The defect's own relaxation in HSE06 gained 0.02 eV at +2 and 0.03 eV at 0.", "No run was made at a negative charge, since the search stops where PBEsol shows no level of the defect's own for more electrons, so such a state isn't ruled out."]}, "run_times": {"this_property": ["Our DFT code, r²SCAN single point (16 atoms, 3×3×3 k-mesh): 9 s on 4 vCPUs (Intel Xeon 6975P-C).", "Our DFT code, HSE06 single point with band energies (16 atoms, 3×3×3 k-mesh, bands at 1 k-point): 46 s on 16 vCPUs (AMD EPYC).", "Our DFT code, r²SCAN single point with band energies (16 atoms, 4×4×4 k-mesh, bands at 4 k-points): 11 s on 4 vCPUs (AMD EPYC).", "Our DFT code, r²SCAN DFPT Γ-point phonons, permittivity and Born charges with their ground state (16 atoms, 4×4×4 k-mesh, 4×4×4 k-mesh for the density and further k-points of its own for the field's response): 81 s on 16 vCPUs (AMD EPYC).", "pydefect, finite-size charge corrections, 7 runs: 2 to 4 s each on 4 vCPUs (AMD EPYC), summing to 20 s.", "Its runs, timed or not, include those on the perfect crystal, and the semilocal search for the defect's structures."]}}